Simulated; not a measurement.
{"formula": "CaSO4", "space_group": "Pnma", "property": "electric field gradients and quadrupole couplings", "method": {"name": "r²SCAN", "program": "dft", "known_error": "In our tests on 74 crystals, 83 quadrupole couplings of various elements lay typically 10% from the measured ones, and within 25% four times in five, though small ones can be far off."}, "notes": ["The gradients are for atoms at rest. Vzz is the tensor's principal value of largest size. A coupling is the size of eQVzz/h, for the isotope's tabulated quadrupole moment Q (Stone, IAEA, INDC(NDS)-0833, 2021). A site's number counts its element's sites in the structure's order.", "The remaining notes are on the crystal's structure and ground state.", "A crystal with this formula and space group has been made, but this one began from another, predicted structure, and needn't have the same arrangement of atoms.", "The gap in r²SCAN is typically 20 to 30% too narrow, by our tests."], "caution": "The crystal's structure or ground state is in some doubt; see the notes after the results.", "values": {"sites": {"Ca": {"Vzz_1e21_V_per_m2": -2.94, "asymmetry": 0.52, "isotope": "43Ca", "quadrupole_coupling_size_MHz": 2.9, "highest_NQR_line_MHz": 0.604}, "S": {"Vzz_1e21_V_per_m2": -0.39, "asymmetry": 0.24, "isotope": "33S", "quadrupole_coupling_size_MHz": 0.652, "highest_NQR_line_MHz": 0.329}, "O1": {"Vzz_1e21_V_per_m2": 13.1, "asymmetry": 0.07, "Vzz_axis": "towards a neighbouring S", "isotope": "17O", "quadrupole_coupling_size_MHz": 8.11, "highest_NQR_line_MHz": 2.43}, "O2": {"Vzz_1e21_V_per_m2": 13.3, "asymmetry": 0.04, "Vzz_axis": "towards a neighbouring S", "isotope": "17O", "quadrupole_coupling_size_MHz": 8.21, "highest_NQR_line_MHz": 2.46}, "O3": {"Vzz_1e21_V_per_m2": 13.2, "asymmetry": 0.02, "Vzz_axis": "towards a neighbouring S", "isotope": "17O", "quadrupole_coupling_size_MHz": 8.15, "highest_NQR_line_MHz": 2.44}}}, "structure": {"cell": {"a": 7.811, "b": 5.299, "c": 6.825}, "sites": [["Ca", "4c", 0.1923, 0.25, 0.1784], ["S", "4c", 0.0531, 0.25, 0.6772], ["O", "4c", 0.1992, 0.25, 0.5401], ["O", "4c", 0.3885, 0.25, 0.9251], ["O", "8d", 0.0638, 0.0208, 0.8029]], "relaxed_in": "r²SCAN", "starting_structure": "a calculated one from the Alexandria database"}, "ground_state": {"method": "r²SCAN", "program": "dft", "energy_above_hull_meV_per_atom": 44, "magnetic_order": "none"}, "notes_on_the_results": {"notes": ["By Löwdin's projections, O1's p orbital along the axis of Vzz holds 1.45 electrons, and the two across it 1.78 each on average; O2's p orbital along the axis of Vzz holds 1.46 electrons, and the two across it 1.79 each on average; O3's p orbital along the axis of Vzz holds 1.44 electrons, and the two across it 1.78 each on average. These counts move charge from anions to cations, so they compare only between sites with like neighbours, and to about 0.03 electron. In our tests such counts followed large changes of a gradient, but not always those of about 10%.", "The remaining notes are on the crystal's structure and ground state.", "The crystal's relaxation moved far from the starting structure.", "The crystal lies 44 meV per atom above another structure of this formula, a measured one (COD 9017811) in space group Cmcm."]}, "run_times": {"this_property": ["r²SCAN single point with electric field gradients (24 atoms, 144 k-points): 8 s on 16 vCPUs (Intel Xeon).", "r²SCAN single point (24 atoms, 144 k-points): 15 s on 16 vCPUs (Intel Xeon).", "Together these used 6.1 vCPU-minutes."]}}